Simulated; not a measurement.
{"formula": "Cs2SeBr6", "space_group": "Fm-3m", "property": "relaxed structure and formation energy", "method": {"name": "r²SCAN+rVV10", "program": "dft"}, "notes": ["A learned potential took the relaxation's first steps, and DFT finished it. No distortion of lower symmetry was looked for, except any that an order of spins or orbitals brings, so the crystal may be unstable against one.", "The hull is built from a list of measured and predicted phases of these elements, in the same method. Most of those were relaxed by a learned potential and then loosely by DFT, which in a few left the potential's cell as it was.", "The formation energy is relative to bcc Cs, trigonal Se and solid Br₂.", "Our list of phases has no other structure of this formula, so none was compared.", "The gap of a halide in r²SCAN+rVV10 is typically 25 to 35% too narrow, by our tests."], "structure": {"cell": {"a": 10.679}, "sites": [["Cs", "8c", 0.25, 0.25, 0.25], ["Se", "4a", 0, 0, 0], ["Br", "24e", 0.2426, 0, 0]], "relaxed_in": "r²SCAN+rVV10", "before_relaxation": {"source": "a calculated one, made by putting other elements into a structure from the Materials Project or the Crystallography Open Database and relaxing it with the learned potential PET-OMat", "space_group": "Fm-3m", "cell": {"a": 11.15}, "sites": [["Cs", "8c", 0.25, 0.25, 0.25], ["Se", "4a", 0, 0, 0], ["Br", "24e", 0.2341, 0, 0]]}}, "values": {"formation_energy_eV_per_atom": -1.111, "energy_above_hull_meV_per_atom": 0, "cohesive_energy_eV_per_atom": 2.57, "band_gap_eV": 1.96, "gap_is_direct": false, "least_direct_gap_eV": 2.27, "density_g_per_cm3": 4.5, "volume_Å3_per_atom": 33.82, "magnetic_order": "none", "dimensions_of_bonding": 3, "is_polar": false, "nearest_neighbours_Å": {"Se–Br": 2.59, "Cs–Br": 3.78}, "neighbours": {"Cs": "12 Br at 3.78 Å [CsBr₁₂ cuboctahedron]", "Se": "6 Br at 2.59 Å [SeBr₆ octahedron]", "Br": "1 Se at 2.59 Å and 4 Cs at 3.78 Å"}, "lowest_mixture_of_other_formulas": [{"formula": "Cs2SeBr7", "space_group": "I4/mmm", "share_of_atoms": 0.741, "formation_energy_eV_per_atom": -0.926, "structure_is_from": "Alexandria"}, {"formula": "Cs2SeBr4", "space_group": "I4/mmm", "share_of_atoms": 0.259, "formation_energy_eV_per_atom": -1.242, "structure_is_from": "Alexandria"}], "energy_above_that_mixture_meV_per_atom": -103}, "notes_on_the_results": {"notes": ["The relaxed crystal is itself among the listed phases, one built by analogy with a form of Cs₂TeBr₆.", "No moments survive from a start with parallel spins.", "The band gap is indirect, from Γ to L. The least direct gap lies at L."], "on_the_method": {"known_error": "On compounds with a large volume per atom in our tests, it missed measured formation enthalpies by 0.06 eV per atom and volumes by 1.7% on average. Its competing phases and elements may have used any of our builds. Put on one zero, their energies agreed within 0.13 meV per atom in nine of ten, but about one magnetic run in fifty ended in another state."}}, "run_times": {"relaxation_and_ground_state": ["r²SCAN+rVV10 single point, 2 runs (9 atoms): 9 s (5×5×5 k-mesh) and 13 s (3×3×3 k-mesh, spin-polarised) on 4 vCPUs (Intel Xeon).", "r²SCAN+rVV10 relaxation (9 atoms, 3×3×3 k-mesh, 6 steps): 18 s on 4 vCPUs (Intel Xeon).", "r²SCAN+rVV10 single point with band energies, 2 runs (9 atoms, 3×3×3 k-mesh): 10 s (bands at 5 k-points) and 14 s (bands at 21 k-points) on 4 vCPUs (Intel Xeon).", "Together these used 4.3 vCPU-minutes."]}}